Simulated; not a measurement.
{"material": "amorphous Mg₀.₈Ti₀.₂O₀.₈₇N₀.₂₂ on GaN", "family": "amorphous insulators on GaN and silicon carbide", "design": {"channel": "GaN", "host": "Mg", "guest": "Ti", "share": 0.2, "nitrogen": 0.2}, "what": "one cell of amorphous Mg₀.₈Ti₀.₂O₀.₈₇N₀.₂₂", "formula": "Mg48Ti12N12O54", "method": "Quenched from the melt with the learned potential PET-MAD, which also gave the vibrations, and relaxed with its cell in r²SCAN (our DFT code). The gap with vibrations is from one snapshot, so its difference from the gap at rest is noisy. A gap is at Γ. It passes over one filled level for every 20 anions, and up to as many empty ones that are spread over fewer than ten atoms. The optical permittivity is from r²SCAN in VASP.", "check_against_measurements": {"summary": "Barriers for holes were compared with 18 photoemission values from three groups, mostly of simple oxides on GaN. A change of insulator within one group's values was 0.63 eV off, against 1.03 eV for predicting no change, but among the metal oxides alone it was hardly better than predicting no change. Barriers for electrons failed the same check (1.6 eV off, no better than no change), and oxynitrides, the interface's own dipole and the other properties are unchecked.", "properties": {"barrier for holes": {"bar": "missed, with an error in a change of 0.63 eV, where 0.5 was allowed and predicting no change gives 1.03", "least_change_taken_as_resolved": "0.65 eV"}}, "failed": {"barrier for electrons": "an error in a change of 1.63 eV, against a bar of 0.50 and 1.60 for predicting no change"}}, "known_limit": "Against 12 measured cases on GaN and SiC, ten of this method's conduction edges were within about 0.8 eV, as often high as low. MgO's was about 3 eV too low, and that of an oxide of Al and Ti 1.5 eV too high. So a change in the barrier for electrons between insulators was no better than predicting none.", "caveats": ["By our own rule, a cell is partly crystallised if its cations' strongest Bragg peak is over half a perfect crystal's. Glassy ones have 0.15 to 0.4 of it, and some lie between.", "The hybrid's gaps of these glasses can miss those of real films by about 2 eV either way. Silica's is 9.9 eV against a measured 8.9 (Afanas'ev and Stesmans, 2000), and MgO's barriers on GaN are 2.3 eV for holes and 0.1 for electrons, against a measured 1.2 and 2.8 (Supardan and colleagues, 2019)."], "quench_ps": 14.7, "partly_crystallised": true, "density_g_cm3": 3.425, "optical_permittivity_zz": 3.851, "gap_ev": {"r2scan": 3.351, "hse06": 4.496, "dielectric_dependent_pbe0": 5.339, "dielectric_dependent_pbe0_with_vibrations": 4.597}, "cations": {"Mg": {"anions_around": 5.396, "median_bond_angstrom": 2.107}, "Ti": {"anions_around": 5.75, "median_bond_angstrom": 2.01}}, "largest_force_left_ev_angstrom": 0.991, "structure_from_learned_potential": {"lattice_angstrom": [[11.231, 0.0, 0.0], [0.0, 11.231, 0.0], [0.0, 0.0, 11.231]], "sites_fractional": [["Mg", 0.4069, 0.878, 0.3592], ["Mg", 0.7873, 0.7613, 0.4381], ["O", 0.6258, 0.3149, 0.5127], ["O", 0.4049, 0.4087, 0.9008], ["Mg", 0.1252, 0.9322, 0.6237], ["Mg", 0.4181, 0.249, 0.9898], ["O", 0.6845, 0.8058, 0.8742], ["Mg", 0.9472, 0.0127, 0.2361], ["Mg", 0.1413, 0.1793, 0.0188], ["O", 0.5941, 0.1557, 0.9864], ["O", 0.2451, 0.5959, 0.8123], ["N", 0.0126, 0.4913, 0.926], ["Mg", 0.2418, 0.4987, 0.6559], ["O", 0.1221, 0.9525, 0.2275], ["Mg", 0.7616, 0.4859, 0.1753], ["O", 0.9137, 0.1455, 0.3762], ["Mg", 0.3416, 0.2904, 0.7296], ["O", 0.7655, 0.5972, 0.3382], ["Mg", 0.1658, 0.9908, 0.3879], ["Ti", 0.1846, 0.4261, 0.3596], ["O", 0.6542, 0.1054, 0.2324], ["O", 0.0981, 0.7661, 0.6769], ["Mg", 0.7707, 0.0069, 0.7034], ["O", 0.2596, 0.8844, 0.028], ["N", 0.8179, 0.641, 0.0349], ["O", 0.8239, 0.0864, 0.8515], ["N", 0.6157, 0.2392, 0.751], ["Mg", 0.0064, 0.2602, 0.2837], ["Mg", 0.4482, 0.3655, 0.4979], ["Ti", 0.9985, 0.3634, 0.0398], ["Ti", 0.7848, 0.5028, 0.9066], ["Mg", 0.0853, 0.8887, 0.0265], ["O", 0.1485, 0.8353, 0.4598], ["O", 0.8654, 0.6795, 0.7652], ["O", 0.0178, 0.4098, 0.3705], ["Mg", 0.7643, 0.25, 0.8783], ["Mg", 0.3731, 0.0219, 0.5896], ["Ti", 0.59, 0.9055, 0.5435], ["O", 0.9762, 0.2477, 0.6434], ["Mg", 0.4868, 0.6, 0.583], ["Ti", 0.5319, 0.1024, 0.8395], ["N", 0.5683, 0.008, 0.6918], ["Mg", 0.7825, 0.3094, 0.6308], ["Mg", 0.4801, 0.1102, 0.3165], ["Mg", 0.2266, 0.4484, 0.913], ["O", 0.2773, 0.9405, 0.7106], ["O", 0.4237, 0.2709, 0.3476], ["Mg", 0.9557, 0.5758, 0.3343], ["O", 0.0554, 0.522, 0.6443], ["Mg", 0.5527, 0.4098, 0.7799], ["O", 0.6061, 0.8088, 0.3967], ["Mg", 0.5355, 0.8557, 0.8115], ["O", 0.9996, 0.704, 0.202], ["Ti", 0.0066, 0.3742, 0.7938], ["N", 0.6501, 0.8331, 0.1519], ["N", 0.9388, 0.6866, 0.5014], ["Ti", 0.097, 0.6835, 0.527], ["O", 0.7656, 0.1409, 0.5732], ["Mg", 0.9189, 0.0809, 0.9975], ["O", 0.9454, 0.4696, 0.1622], ["Mg", 0.6489, 0.2569, 0.1301], ["O", 0.4115, 0.1969, 0.5877], ["O", 0.8375, 0.4256, 0.516], ["O", 0.1801, 0.2635, 0.304], ["Mg", 0.1439, 0.7693, 0.2855], ["Mg", 0.9958, 0.1093, 0.7872], ["O", 0.9843, 0.1799, 0.1309], ["Mg", 0.338, 0.6121, 0.3743], ["Mg", 0.5622, 0.9889, 0.0769], ["O", 0.3266, 0.7517, 0.2699], ["O", 0.0301, 0.7398, 0.9503], ["Ti", 0.9766, 0.6184, 0.0571], ["O", 0.5877, 0.0411, 0.449], ["N", 0.9521, 0.9873, 0.6505], ["O", 0.4728, 0.9637, 0.9241], ["O", 0.4857, 0.3369, 0.1194], ["N", 0.8337, 0.4081, 0.7716], ["O", 0.311, 0.4696, 0.2648], ["O", 0.0995, 0.0393, 0.9182], ["O", 0.5992, 0.5545, 0.1571], ["O", 0.1835, 0.3539, 0.7666], ["O", 0.4332, 0.8606, 0.5368], ["Mg", 0.8535, 0.7866, 0.9143], ["Mg", 0.7348, 0.2032, 0.3765], ["O", 0.1635, 0.3552, 0.0576], ["Mg", 0.6813, 0.6826, 0.7437], ["Mg", 0.4142, 0.6074, 0.8438], ["Mg", 0.3197, 0.7732, 0.6574], ["O", 0.3004, 0.1589, 0.085], ["O", 0.4848, 0.7158, 0.7228], ["O", 0.2378, 0.379, 0.5065], ["Mg", 0.2748, 0.2043, 0.4456], ["Mg", 0.5161, 0.4197, 0.2679], ["O", 0.913, 0.9249, 0.0669], ["O", 0.445, 0.9705, 0.2099], ["O", 0.123, 0.0966, 0.5161], ["O", 0.7351, 0.8433, 0.6052], ["O", 0.1444, 0.6004, 0.3763], ["Ti", 0.6871, 0.4877, 0.4502], ["O", 0.3302, 0.0378, 0.4072], ["Ti", 0.6751, 0.9323, 0.284], ["Ti", 0.5898, 0.1717, 0.6021], ["Mg", 0.2847, 0.9873, 0.8834], ["Mg", 0.8393, 0.7977, 0.1667], ["O", 0.6788, 0.5837, 0.5902], ["N", 0.6303, 0.542, 0.873], ["Mg", 0.6307, 0.699, 0.0186], ["N", 0.5222, 0.5323, 0.4127], ["Mg", 0.0106, 0.3874, 0.5383], ["O", 0.428, 0.4429, 0.6608], ["Mg", 0.5054, 0.492, 0.0282], ["Mg", 0.2824, 0.0028, 0.1547], ["Mg", 0.0736, 0.6469, 0.8045], ["Mg", 0.8678, 0.5581, 0.6336], ["N", 0.9866, 0.2557, 0.9053], ["O", 0.7674, 0.367, 0.0189], ["O", 0.3785, 0.1584, 0.8396], ["O", 0.4515, 0.6657, 0.9999], ["O", 0.6978, 0.3546, 0.2821], ["Mg", 0.3722, 0.7763, 0.1001], ["N", 0.8283, 0.8995, 0.3198], ["Mg", 0.915, 0.804, 0.6462], ["O", 0.3031, 0.6349, 0.552], ["Mg", 0.3163, 0.2996, 0.1963], ["Mg", 0.6038, 0.6716, 0.2816], ["Ti", 0.9561, 0.1136, 0.5419]]}, "structure_after_r2scan": {"lattice_angstrom": [[10.905, -0.292, 0.285], [-0.292, 10.973, 0.44], [0.285, 0.44, 11.271]], "sites_fractional": [["Mg", 0.3546, 0.8614, 0.3832], ["Mg", 0.7674, 0.7474, 0.4465], ["O", 0.6426, 0.3425, 0.5351], ["O", 0.3892, 0.4128, 0.9068], ["Mg", 0.1251, 0.9045, 0.7895], ["Mg", 0.4458, 0.2542, 0.9738], ["O", 0.6909, 0.8277, 0.8509], ["Mg", 0.8957, 0.0321, 0.1937], ["Mg", 0.1669, 0.2024, 0.9439], ["O", 0.598, 0.1638, 0.9953], ["O", 0.2589, 0.6056, 0.7831], ["N", 0.0133, 0.5, 0.9076], ["Mg", 0.2544, 0.5025, 0.6409], ["O", 0.0702, 0.0256, 0.2253], ["Mg", 0.7573, 0.5124, 0.1478], ["O", 0.9839, 0.0742, 0.4607], ["Mg", 0.3749, 0.3041, 0.7479], ["O", 0.779, 0.6194, 0.3069], ["Mg", 0.1033, 0.9658, 0.3912], ["Ti", 0.1883, 0.4009, 0.3323], ["O", 0.6829, 0.0825, 0.1857], ["O", 0.1192, 0.7843, 0.6502], ["Mg", 0.7545, 0.9808, 0.7257], ["O", 0.2479, 0.8795, 0.103], ["N", 0.8225, 0.654, 0.0136], ["O", 0.7567, 0.0812, 0.8609], ["N", 0.598, 0.2458, 0.7557], ["Mg", 0.0308, 0.194, 0.2967], ["Mg", 0.4565, 0.3672, 0.5009], ["Ti", 0.971, 0.3449, 0.0557], ["Ti", 0.7929, 0.5218, 0.8763], ["Mg", 0.072, 0.8994, 0.061], ["O", 0.1759, 0.8128, 0.3865], ["O", 0.8697, 0.6769, 0.7533], ["O", 0.0222, 0.3597, 0.3551], ["Mg", 0.7561, 0.2627, 0.8748], ["Mg", 0.3503, 0.0404, 0.6777], ["Ti", 0.554, 0.8993, 0.5613], ["O", 0.9923, 0.2678, 0.6367], ["Mg", 0.5068, 0.629, 0.5448], ["Ti", 0.5567, 0.0938, 0.8429], ["N", 0.5574, 0.0068, 0.7034], ["Mg", 0.82, 0.3078, 0.5938], ["Mg", 0.4616, 0.1032, 0.369], ["Mg", 0.2153, 0.463, 0.9078], ["O", 0.3071, 0.8944, 0.7921], ["O", 0.4349, 0.2724, 0.3618], ["Mg", 0.9513, 0.5335, 0.3223], ["O", 0.0704, 0.5349, 0.6281], ["Mg", 0.628, 0.439, 0.6939], ["O", 0.5749, 0.7948, 0.4229], ["Mg", 0.4888, 0.8375, 0.8353], ["O", 0.0176, 0.7334, 0.1587], ["Ti", 0.0043, 0.3684, 0.7933], ["N", 0.637, 0.832, 0.1492], ["N", 0.946, 0.7162, 0.492], ["Ti", 0.1033, 0.6927, 0.5031], ["O", 0.7692, 0.1348, 0.5917], ["Mg", 0.726, 0.0132, 0.0244], ["O", 0.9496, 0.4891, 0.1494], ["Mg", 0.6659, 0.2652, 0.1385], ["O", 0.4179, 0.1999, 0.5904], ["O", 0.8648, 0.4543, 0.4828], ["O", 0.2032, 0.2442, 0.2913], ["Mg", 0.1808, 0.7376, 0.2355], ["Mg", 0.9473, 0.0646, 0.8886], ["O", 0.9195, 0.2183, 0.1649], ["Mg", 0.335, 0.5877, 0.3733], ["Mg", 0.5085, 0.0368, 0.1069], ["O", 0.3737, 0.7244, 0.2576], ["O", 0.0466, 0.7666, 0.9117], ["Ti", 0.9839, 0.6286, 0.0291], ["O", 0.6028, 0.0411, 0.4584], ["N", 0.9522, 0.9736, 0.7299], ["O", 0.4779, 0.9506, 0.9664], ["O", 0.4932, 0.3356, 0.1112], ["N", 0.8298, 0.4103, 0.75], ["O", 0.314, 0.4696, 0.2306], ["O", 0.1241, 0.0279, 0.9206], ["O", 0.5891, 0.5713, 0.1364], ["O", 0.1884, 0.3423, 0.7826], ["O", 0.3914, 0.9092, 0.5515], ["Mg", 0.8666, 0.8022, 0.8858], ["Mg", 0.7976, 0.017, 0.4673], ["O", 0.148, 0.3426, 0.0518], ["Mg", 0.6858, 0.7093, 0.7205], ["Mg", 0.4381, 0.5809, 0.8057], ["Mg", 0.3063, 0.7657, 0.6678], ["O", 0.312, 0.1481, 0.0663], ["O", 0.5052, 0.7403, 0.6858], ["O", 0.2393, 0.3854, 0.4897], ["Mg", 0.2741, 0.1943, 0.4646], ["Mg", 0.5006, 0.4184, 0.2556], ["O", 0.8913, 0.9476, 0.0401], ["O", 0.4558, 0.9763, 0.2608], ["O", 0.1818, 0.0906, 0.6201], ["O", 0.7464, 0.8662, 0.5904], ["O", 0.1338, 0.5766, 0.3632], ["Ti", 0.6908, 0.4769, 0.4074], ["O", 0.2753, 0.041, 0.3842], ["Ti", 0.6453, 0.9256, 0.2777], ["Ti", 0.5979, 0.1738, 0.6072], ["Mg", 0.3018, 0.993, 0.945], ["Mg", 0.8312, 0.7756, 0.1863], ["O", 0.6897, 0.5989, 0.5761], ["N", 0.634, 0.5458, 0.8463], ["Mg", 0.6386, 0.7157, 0.0044], ["N", 0.5262, 0.5274, 0.3972], ["Mg", 0.0428, 0.4064, 0.521], ["O", 0.4413, 0.4619, 0.6557], ["Mg", 0.5053, 0.5003, 0.0108], ["Mg", 0.2546, 0.0363, 0.2054], ["Mg", 0.0758, 0.6438, 0.7776], ["Mg", 0.8716, 0.5664, 0.6125], ["N", 0.9649, 0.2472, 0.9115], ["O", 0.774, 0.3835, 0.0127], ["O", 0.3827, 0.1437, 0.8409], ["O", 0.4582, 0.6872, 0.9564], ["O", 0.6921, 0.3832, 0.2768], ["Mg", 0.4045, 0.7912, 0.0878], ["N", 0.807, 0.9078, 0.3217], ["Mg", 0.9326, 0.82, 0.6336], ["O", 0.317, 0.6526, 0.5301], ["Mg", 0.3037, 0.3056, 0.1485], ["Mg", 0.5577, 0.6788, 0.2655], ["Ti", 0.0199, 0.1026, 0.6184]]}, "run_times": ["r²SCAN and HSE06 on the channel's crystal in our DFT code (4 atoms): 11 s on 16 vCPUs (Intel Xeon).", "melt, quench and vibrations of the glass with PET-MAD, 6 runs (126 atoms): 1,205 to 3,466 s each on 4 vCPUs (AMD EPYC, Intel Xeon).", "r²SCAN relaxation of the glass in our DFT code, 6 runs (126 atoms): 212 to 1,013 s each on 16 vCPUs (AMD EPYC, Intel Xeon).", "levels of the glass in our DFT code, once with HSE06 and twice with dielectric-dependent PBE0, 6 runs (126 atoms): 487 to 698 s each on 16 vCPUs (AMD EPYC, Intel Xeon).", "melt and quench of the insulator on the channel with PET-MAD, 10 runs (312 atoms): 672 to 2,044 s each on 16 vCPUs (AMD EPYC, Intel Xeon).", "r²SCAN relaxation of the stack in our DFT code, 10 runs (402 atoms): 300 to 1,123 s each on 16 vCPUs (AMD EPYC, Intel Xeon)."]}